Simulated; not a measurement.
{"formula": "BaPt4Ga4", "space_group": "P4_2/nmc", "property": "orbital make-up of the electronic states", "method": {"name": "r²SCAN, with Löwdin's projections of the states", "program": "our DFT code", "known_error": "In our tests on 61 crystals, our DFT code and VASP agreed within 0.05 eV on a centre and 1 point on a share nine times in ten, but another choice of orbitals often changes a share by 10 to 60% of itself, and typically moves a centre by 0.1 eV, or by 0.3 for an early metal's d and 0.7 for a metal's p."}, "notes": ["Our DFT code projects the states on free atoms' orbitals, made orthogonal by Löwdin's method, and our own script averages over energy, so counts and shares are approximate.", "A shell's centre is the mean energy of the middle 80% of its filled states, over all its element's atoms, and its marks are the means around their 10% and 90% points. Its count includes its share of the bonds, so a formally empty shell has one too.", "Energies are from the Fermi level, and states are counted down to −12 eV, or −17 for Ba 5p, Ga 4s and Ga 4p. A shell may have gaps between its marks, so its centre is a mean and needn't be a level. Weight in a distant band can pull a mark far out, and the centre too.", "Densities of states are of both spins, and are converged to about 5%, except beside narrow peaks and in dips. Those at the Fermi level are averaged over about 0.1 eV, so beside a steep edge they take in its tail.", "The rest of the states lies in shells that aren't named, such as most elements' outer s, or in no orbital, as between the atoms. Most metals' empty p shells aren't projected on, so their neighbours' counts and shares take in part of that weight.", "The empty d shell of Ba is projected on for the shares, and not for the counts.", "The d shell of Ba is wide enough to take in part of the neighbours' states, so its weight at the Fermi level can be too high.", "These states are calculated without spin–orbit coupling, which would split Ba 5p and Pt 5d."], "values": {"filled_shells": {"Ba 5p": {"electrons_per_atom": 5.9, "centre_eV": -13.44, "lower_mark_eV": -13.5, "upper_mark_eV": -12.2}, "Pt 5d": {"electrons_per_atom": 9.1, "centre_eV": -3.35, "lower_mark_eV": -5.2, "upper_mark_eV": -1.7}, "Ga 4s": {"electrons_per_atom": 1.2, "centre_eV": -6.74, "lower_mark_eV": -9.4, "upper_mark_eV": -1.8}, "Ga 4p": {"electrons_per_atom": 2.1, "centre_eV": -3.8, "lower_mark_eV": -8.0, "upper_mark_eV": -0.6}}, "states_at_the_fermi_level_per_eV_per_atom": 0.36, "mean_states_per_eV_per_atom_in_ranges_from_the_fermi_level": {"−1.5 to 0 eV": 0.38, "−0.3 to 0 eV": 0.39, "0 to 0.3 eV": 0.3, "0 to 1.5 eV": 0.4}, "shares_at_the_fermi_level_percent": {"Ga 4p": 44, "Pt 5d": 29, "Ga 4s": 8, "Ba 5d": 8, "the rest": 11}, "states_at_the_fermi_level_per_eV_per_atom_of_its_element": {"Ba 5d": 0.25, "Pt 5d": 0.23, "Ga 4s": 0.066, "Ga 4p": 0.36}}, "structure": {"origin_choice": 2, "cell": {"a": 6.45, "c": 8.321}, "sites": [["Ba", "2a", 0.75, 0.25, 0.75], ["Pt", "8g", 0.25, 0.0445, 0.5676], ["Ga", "8g", 0.25, -0.0021, 0.8712]], "relaxed_in": "r²SCAN", "starting_structure": "a calculated one from the Alexandria database"}, "ground_state": {"method": "r²SCAN", "program": "our DFT code", "energy_above_hull_meV_per_atom": 55, "magnetic_order": "none"}, "notes_on_the_results": {"notes": ["Within 1.5 eV of the Fermi level the density of states, per eV and atom and averaged over about 0.1 eV, is highest (0.58) at −0.85 eV. It stays above half of that from −1.03 to +0.13 eV. Within 1.5 eV of the Fermi level it is lowest (0.21) at −1.15 eV."]}, "run_times": {"this_property": ["Our DFT code, r²SCAN single point with density of states, 2 runs (18 atoms, 180 k-points, 800-point k-mesh for the density of states): 63 s to 1.9 min each on 16 vCPUs (Intel Xeon).", "Of these, the runs added for the analysis of the shells (methods run: r²SCAN) used 30 vCPU-minutes.", "Of these, the runs added for the analysis of the Fermi level (methods run: r²SCAN) used 17 vCPU-minutes.", "A calculation may also rest on runs that weren't added for it."]}}